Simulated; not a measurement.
{"subject": "Diffusion of one Mn adatom on Ir(111) under 1.5% of biaxial compression", "series": ["Adatoms on Ir(111) under 1.5% of biaxial compression, in which the adatom changes", "Mn adatoms on Ir(111), under strain, in which the biaxial strain changes"], "substrate": "The cell has Ir₆₄ and one adatom, in 10.68 × 10.68 Å at 60°, and is 22.1 Å high. It was cut from the fcc crystal (a = 3.834 Å in r²SCAN+rVV10), with close-packed rows along x, and its lowest 32 atoms are held. The clean slab was relaxed in each semilocal method, also from one random shake, which found nothing lower by over 0.02 eV. No other reconstruction was tried, whatever the real face does.", "method": {"r²SCAN+rVV10": "Plane-wave PAW in the DFT code, with a cutoff of 570 eV (the middle of a smooth one), 3 × 3 k-points centred on Γ, Gaussian smearing of 0.15 eV extrapolated to zero, and a dipole correction. Spin is collinear, with a free moment. Each site and saddle is converged to 0.03 eV/Å on DFT's own forces, and each saddle's DFT curvature along its path is negative or nearly zero, unless a doubt says otherwise. Forces had an SCF tolerance of 1e-6 eV an atom, which is looser than the default. Each energy had the default, and the program's search for lower electronic states.", "PBEsol": "Converged in the same way at its own lattice constant (-0.1%), with a cutoff of 420 eV. Its points began at r²SCAN+rVV10's, and it had no search of its own for other sites or paths.", "RPBE": "Converged in the same way at its own lattice constant (+1.4%), with a cutoff of 420 eV. Its points began at r²SCAN+rVV10's, and it had no search of its own for other sites or paths.", "search": "The learned potential PET-OMat-S v1.0.0, corrected to this case's 12 r²SCAN+rVV10 points, proposed the structures. From 6 unlike places it found 2 sites and traced 2 paths between sites, and 4 exchanges with one surface atom, of which DFT followed the lowest if it came within about 0.6 eV of the hops. Every energy here is DFT's, but which sites a saddle joins, and the stability of each point in other directions, rest on that corrected potential. An exchange that DFT didn't follow can still end far below the adatom's lowest site.", "left_out": "The energies have no zero-point or thermal part, and no spin–orbit coupling. The cell is neutral, and the surface has no defects but those named."}, "known_errors": ["No measurement on a strained, capped, alloyed or partly covered metal was compared. Against 87 measured barriers on flat faces, mostly of metals, r²SCAN+rVV10's median error is 26% (0.08 eV), more often too high than too low, which misses our mark of 20%. Between cases that share an adatom or a substrate and differ by over 0.1 eV, it has the right order in 169 of 186 pairs, with a mean error of 47% of the mean difference. The measurements have errors too, and those of different laboratories sometimes differ severalfold. On the 67 that all three have, the median errors are 25% in r²SCAN+rVV10, 26% in PBEsol and 19% in RPBE.", "Against 26 measured adsorption energies of metal atoms, nearly all on metals, r²SCAN+rVV10's median error is 26% (0.53 eV; always guessing the measured median gives 15%), and it binds too strongly in 21. That misses our mark of 10%.", "A harder search from other starts, begun on another potential, was made for 24 random cases of this sort. It changed none of 31 barriers by over 0.03 eV, and 2 more had a value in only one of the searches. Rearranged structures are only met by chance, and it met one over 0.1 eV below the usual search's lowest in 1 of those cases. In one its lowest site was 1.6 eV (20%) higher.", "In 15 random cases on flat metals, two more layers with a finer k-mesh and more vacuum changed barriers by a mean of 0.01 eV (2% of their mean size) and at most 0.03 eV, and adsorption energies by a mean of 0.04 eV (1% or less of their mean size) and at most 0.14 eV. In 1 case the larger cell gave no barrier. In one more the two cells' lowest sites were unlike structures, 2.8 eV apart.", "In 11 random cases on flat metals, a wider cell changed barriers by a mean of 0.01 eV (3% of their mean size) and at most 0.07 eV, and adsorption energies by a mean of 0.04 eV (1% of their mean size) and at most 0.11 eV. In one more the two cells' lowest sites were unlike structures, 1.1 eV apart."], "meanings": "An adsorption energy is from the clean slab and the free atom, and is negative where the atom binds. A barrier for hopping is the highest saddle on the lowest route that was found from the adatom's lowest site to a copy of it, less that site's energy. A structure counts as rearranged, and not as a site, if an atom of the slab has left its place, or if the adatom lies over 2 Å below where it would touch the slab from above (by covalent radii).", "energies_eV": {"barrier for hopping, in the easiest direction": {"r²SCAN+rVV10": 0.164, "PBEsol": 0.191, "RPBE": 0.16}, "adsorption energy": {"r²SCAN+rVV10": -3.898, "PBEsol": -4.131, "RPBE": -3.227}}, "agreement_between_methods": ["The barrier for hopping spans 0.031 eV among these 3 methods, or 18% of their mean size.", "The adsorption energy spans 0.904 eV among these 3 methods, or 24% of their mean size.", "They agree on the sign of each energy that more than one of them gives."], "rates_per_second": {"about": "At 25, 100, 250 and 400 °C, for crossing one copy of that saddle from the site that its barrier counts from, by transition-state theory with no tunnelling or recrossing. Every method takes r²SCAN+rVV10's prefactors, which treat the adatom alone, on a held slab, as a quantum harmonic oscillator. The prefactors haven't been checked against measurements, and an error of 0.1 eV in a barrier changes a rate 49-fold at 25 °C and 5.6-fold at 400 °C.", "hopping, in the easiest direction": {"prefactor": "2.4e12, 2.4e12, 2.4e12, 2.4e12 (from vibrations of 3.1, 3.1 and 6.7 THz at the site, and 3.9 and 6.8 THz across the saddle)", "note": "The barrier is under 3 kT from 400 °C in r²SCAN+rVV10 and RPBE. The motion is then no longer by separate hops, and the rate is only a scale.", "r²SCAN+rVV10": "4.0e9, 1.4e10, 6.2e10, 1.4e11", "PBEsol": "1.4e9, 6.2e9, 3.4e10, 8.8e10", "RPBE": "4.7e9, 1.6e10, 6.8e10, 1.5e11", "fastest_over_slowest": "3.3, 2.6, 2, 1.7"}}, "routes_in_r²SCAN+rVV10": {"barrier for hopping, in the easiest direction": "Routes of this height span the whole plane. On the corrected potential one of them has 2 moves, of 1.5 and 1.5 Å, and advances by (2.7, 0.0) Å."}, "sites_and_saddles_in_r²SCAN+rVV10": {"lowest site": {"place": "an hcp hollow (above an atom of the second layer)", "nearest_neighbours_A": "3 Ir at 2.53", "height_over_the_clean_slab's_outermost_atom_A": 2.01, "most_displaced_atom_of_the_slab": "Ir, by 0.06 Å", "adatom's_Bader_charge_e": 0.83, "adatom's_Hirshfeld_moment_muB": 4.43, "cell's_moment_muB": 3.9, "change_in_the_work_function_eV": -0.96, "atoms_around_the_adatom_A": "Mn 0.00 0.00 0.00; Ir -1.37 0.79 -1.97; Ir 1.38 0.79 -1.97; Ir 0.00 -1.59 -1.97; Ir -2.68 -1.55 -2.00; Ir 2.68 -1.55 -2.00; Ir 0.00 3.09 -2.00; Ir 0.00 0.00 -4.19"}, "saddle of the hop": {"energy_over_the_lowest_site_eV": 0.164, "place": "a bridge", "nearest_neighbours_A": "2 Ir at 2.46", "height_over_the_clean_slab's_outermost_atom_A": 2.05, "most_displaced_atom_of_the_slab": "Ir, by 0.06 Å", "adatom's_Bader_charge_e": 0.83, "adatom's_Hirshfeld_moment_muB": 4.51, "cell's_moment_muB": 4.03, "change_in_the_work_function_eV": -1.01, "adatom's_rough_share_of_the_motion_along_the_path": 0.97, "atoms_around_the_adatom_A": "Mn 0.00 0.00 0.00; Ir -1.39 -0.03 -2.03; Ir 1.39 -0.03 -2.03; Ir 0.00 2.28 -2.01; Ir 0.00 -2.35 -2.01; Ir -2.68 2.29 -2.05; Ir 2.68 2.29 -2.05; Ir -2.68 -2.35 -2.05; Ir 2.68 -2.35 -2.05"}, "other site 1": {"energy_over_the_lowest_site_eV": 0.031, "place": "an fcc hollow (above no atom of the second layer)", "nearest_neighbours_A": "1 Ir at 2.53, 2 Ir at 2.54", "height_over_the_clean_slab's_outermost_atom_A": 2.03, "most_displaced_atom_of_the_slab": "Ir, by 0.05 Å", "adatom's_Bader_charge_e": 0.83, "adatom's_Hirshfeld_moment_muB": 4.44, "cell's_moment_muB": 3.92, "change_in_the_work_function_eV": -0.99, "atoms_around_the_adatom_A": "Mn 0.00 0.00 0.00; Ir 0.00 1.57 -1.99; Ir 1.36 -0.79 -1.99; Ir -1.36 -0.79 -1.99; Ir 2.68 1.55 -2.02; Ir -2.68 1.55 -2.02; Ir 0.00 -3.10 -2.02"}}, "clean_surface": {"work_function_eV": {"r²SCAN+rVV10": 5.59, "PBEsol": 5.59, "RPBE": 5.32}, "top_layer's_d_band_centre_from_the_Fermi_level_eV": {"r²SCAN+rVV10": {"Ir": -2.44}}}, "free_atom": {"moment_muB": {"r²SCAN+rVV10": 5.0, "PBEsol": 5.0, "RPBE": 5.0}}, "run_times": ["r²SCAN+rVV10 relaxation of a bulk metal in the DFT code (1 atoms): 12 s on 8 vCPUs (AMD EPYC).", "r²SCAN+rVV10 relaxation of a clean slab (64 atoms): 509 s on 16 vCPUs (AMD EPYC).", "search for sites and paths on the learned potential PET-OMat-S v1.0.0 (65 atoms): 109 s on 8 vCPUs (AMD EPYC).", "r²SCAN+rVV10 single points that steer the search in the DFT code, 3 runs (65 atoms): 15 to 19 s each on one H100.", "search for sites and paths on the learned potential PET-OMat-S v1.0.0, corrected to the DFT points so far, 3 runs (65 atoms): 92 to 216 s each on 8 vCPUs (AMD EPYC).", "r²SCAN+rVV10 points that settle a minimum, and its search for lower states, in the DFT code, 2 runs (65 atoms): 42 to 46 s each on one H100.", "r²SCAN+rVV10 points that settle a saddle, and its search for lower states, in the DFT code (65 atoms): 48 s on one H100.", "r²SCAN+rVV10 single point of a clean slab, with the search for lower states, in the DFT code (64 atoms): 495 s on 16 vCPUs (AMD EPYC).", "r²SCAN+rVV10 states of a free atom in the DFT code (1 atoms): 38 s on 8 vCPUs (AMD EPYC).", "r²SCAN+rVV10 single points for the adatom's vibrations in the DFT code, 2 runs (65 atoms): 43 to 45 s each on one H100.", "PBEsol relaxation of a bulk metal in the DFT code (1 atoms): 8 s on 8 vCPUs (AMD EPYC).", "PBEsol relaxation of a clean slab, 2 runs (64 atoms): 13 to 184 s each on 16 vCPUs (AMD EPYC).", "PBEsol single point of a clean slab, with the search for lower states, in the DFT code (64 atoms): 207 s on 16 vCPUs (AMD EPYC).", "PBEsol states of a free atom in the DFT code (1 atoms): 10 s on 8 vCPUs (AMD EPYC).", "PBEsol points that settle a minimum, and its search for lower states, in the DFT code, 2 runs (65 atoms): 29 to 31 s each on one H100.", "PBEsol points that settle a saddle, and its search for lower states, in the DFT code (65 atoms): 37 s on one H100.", "RPBE relaxation of a bulk metal in the DFT code (1 atoms): 9 s on 8 vCPUs (AMD EPYC).", "RPBE relaxation of a clean slab, 2 runs (64 atoms): 23 to 199 s each on 16 vCPUs (AMD EPYC, Intel Xeon).", "RPBE single point of a clean slab, with the search for lower states, in the DFT code (64 atoms): 252 s on 16 vCPUs (Intel Xeon).", "RPBE states of a free atom in the DFT code (1 atoms): 13 s on 8 vCPUs (AMD EPYC).", "RPBE points that settle a minimum, and its search for lower states, in the DFT code, 2 runs (65 atoms): 26 s each on one H100.", "RPBE points that settle a saddle, and its search for lower states, in the DFT code (65 atoms): 29 s on one H100."]}